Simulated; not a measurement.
{"formula": "CePdSb2", "space_group": "P4/nmm", "property": "surface energy and work function", "of": {"face": "(1 0 1)", "termination": "Sb, with PdSb at 0.62 Å beneath it as cut"}, "method": {"name": "r²SCAN on a slab", "program": "dft", "known_error": "In our r²SCAN tests on four faces of Fe and Ni, work functions were 0.25 to 1.0 eV too low, and Fe's mean surface energy matched measurement; other magnets' are untested."}, "notes": ["The slab was started in the crystal's magnetic order, and no other was tried at the face.", "Its f electrons can settle in other orbitals than the crystal's, which isn't checked directly. In our tests that moved a metal's surface energy by about 0.1 J/m², and made an oxide's far too high.", "The surface stress is rough: in our test on one face of a metal, it went from 0.8 to 1.9 N/m with the mesh and the thickness.", "The moments are sizes, for each element's outermost atoms, however deep those lie. Each is within a sphere whose radius is about 0.4 of its atom's shortest bond, so a change in that bond at the face changes the value by that alone.", "The slab is bare and stoichiometric. A learned potential (PET-OMat) chose its cut and starting positions, from which r²SCAN relaxed it. A reconstruction may have been missed, and no other thickness was tried.", "The values leave out spin–orbit coupling.", "The remaining notes are on the crystal's structure and ground state.", "r²SCAN leaves the 4f electron of trivalent Ce at the Fermi level, which can make an insulator a metal. A partly filled 4f shell has several states in r²SCAN, and a calculation can end in one that is up to 0.1 eV per atom above the lowest.", "r²SCAN can give a metal moments that are too large, or that the real one lacks, and can choose the wrong order."], "caution": "Some of these results are doubtful; see the notes after them.", "structure": {"origin_choice": 2, "cell": {"a": 4.476, "c": 9.96}, "sites": [["Ce", "2c", 0.25, 0.25, 0.2474], ["Pd", "2a", 0.75, 0.25, 0], ["Sb", "2b", 0.75, 0.25, 0.5], ["Sb", "2c", 0.25, 0.25, 0.8483]], "relaxed_in": "r²SCAN", "starting_structure": "a calculated one from the Materials Project", "slab": {"atoms": 48, "thickness_A": 12.3, "surface_cell": {"a": 8.94, "b": 10.92, "gamma": 90.0}}}, "values": {"surface_energy_J_per_m2": 0.79, "work_function_eV": 4.47, "tensile_surface_stress_averaged_over_directions_N_per_m": 0.6, "outer_atoms_move_out_from_slab_middle_A": {"Sb": 0.14}, "moment_within_spheres_of_topmost_atoms_μB": {"Ce": 1.01}, "their_moment_within_spheres_in_the_crystal_μB": {"Ce": 0.94}}, "ground_state": {"method": "r²SCAN", "program": "dft", "energy_above_hull_meV_per_atom": 0, "magnetic_order": "antiferromagnetic"}, "notes_on_the_results": {"notes": ["Those differ slightly, which adds to the error of any difference between the runs, and can by itself fail a check.", "The cut breaks 12.3 Ce–Sb (3.30 to 3.37 Å), 4.1 Ce–Pd (3.33 Å), 4.1 Pd–Pd (3.16 to 3.17 Å), 4.1 Pd–Sb (2.70 Å) and 4.1 Sb–Sb (3.16 to 3.17 Å) bonds per nm², for the two new faces together."]}, "run_times": {"this_property": ["The learned potential PET-OMat, first guess at the structure, which DFT may not use (16 atoms): 10 s on 4 vCPUs (AMD EPYC).", "The learned potential PET-OMat, screening and relaxations of candidate slabs, 3 runs (at most 96 atoms): from 26 s (1 face) to 2.9 min (12 faces) on 16 vCPUs, summing to 4.1 min.", "r²SCAN relaxation in a fixed cell (48 atoms, 20 k-points, spin-polarised, cell with vacuum, 7 steps): 4.2 min on 16 vCPUs (AMD EPYC).", "r²SCAN single point, 4 runs (spin-polarised): from 78 s (16 atoms, 637 k-points) to 5.0 min (48 atoms, 35 k-points, cell with vacuum) on 16 vCPUs, summing to 11 min.", "r²SCAN relaxation in a fixed cell, 2 runs (32 atoms, 45 k-points, spin-polarised, cell with vacuum): 56 min (5 steps) and 59 min (11 steps) on 16 vCPUs (AMD EPYC).", "r²SCAN relaxation in a fixed cell (32 atoms, 36 k-points, spin-polarised, cell with vacuum, 4 steps): 92 min on 32 vCPUs (AMD EPYC).", "r²SCAN single point, with its SCF unconverged, 2 runs (32 atoms, spin-polarised, cell with vacuum): 64 min (91 k-points) and 77 min (78 k-points) on 16 vCPUs (AMD EPYC).", "r²SCAN single point, 2 runs (32 atoms, spin-polarised, cell with vacuum): 84 min (78 k-points) and 2.2 h (91 k-points) on 32 vCPUs.", "r²SCAN single point (32 atoms, 91 k-points, spin-polarised, cell with vacuum): 90 min on 16 vCPUs (AMD EPYC).", "r²SCAN relaxation in a fixed cell, with its SCF unconverged (32 atoms, 36 k-points, spin-polarised, cell with vacuum): 31 min on 16 vCPUs (AMD EPYC).", "Together these used 271 vCPU-hours.", "These runs were for 4 cuts of its faces together."]}}